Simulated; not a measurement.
{"formula": "HfNi4Pt", "space_group": "F-43m", "property": "relaxed structure and formation energy", "method": {"name": "r²SCAN", "program": "dft", "known_error": "On magnetic metals in our tests, it missed measured formation enthalpies by 0.08 eV per atom and volumes by 2% on average. Its competing phases and elements may have used any of our builds. Put on one zero, their energies agreed within 0.13 meV per atom in nine of ten, but about one magnetic run in fifty ended in another state."}, "notes": ["A learned potential took the relaxation's first steps, and DFT finished it. No distortion of lower symmetry was looked for, except any that an order of spins or orbitals brings, so the crystal may be unstable against one.", "The values with spin–orbit coupling rest on a further run, with no atom moved and the spins started along c. All the others leave it out.", "The hull is built from a list of measured and predicted phases of these elements, in the same method. Most of those were relaxed by a learned potential and then loosely by DFT, which in a few left the potential's cell as it was.", "In our tests the cohesive energies of 22 transition metals missed by 0.4 eV per atom on average, and a compound carries its elements' errors in proportion.", "The states at the Fermi level are averaged over about 0.1 eV.", "The formation energy is relative to hcp Hf, ferromagnetic fcc Ni and fcc Pt.", "Our list of phases has no other structure of this formula, so none was compared."], "caution": "Some of these results are doubtful; see the notes after them.", "values": {"formation_energy_eV_per_atom": -0.518, "energy_above_hull_meV_per_atom": 0, "cohesive_energy_eV_per_atom": 5.63, "band_gap_eV": 0.0, "states_at_fermi_level_per_eV_per_atom": 0.63, "unenhanced_sommerfeld_coefficient_mJ_per_K2_per_mol_of_atoms": 1.47, "density_g_per_cm3": 13.4, "volume_Å3_per_atom": 12.57, "magnetic_order": "ferromagnetic", "kind_of_order_is_decided_in_this_method": true, "net_moment_μB_per_formula_unit": 1.27, "formation_energy_with_spin_orbit_eV_per_atom": -0.516, "band_gap_with_spin_orbit_eV": 0.0, "states_at_fermi_level_with_spin_orbit_per_eV_per_atom": 0.65, "dimensions_of_bonding": 3, "is_polar": false, "nearest_neighbours_Å": {"Ni–Ni": 2.35, "Hf–Ni": 2.78, "Ni–Pt": 2.78}, "neighbours": {"Hf": "12 Ni at 2.78 Å and 4 Pt at 2.90 Å", "Ni": "6 Ni (3 at 2.35 and 3 at 2.39 Å), 3 Pt at 2.78 Å and 3 Hf at 2.78 Å [icosahedron]", "Pt": "12 Ni at 2.78 Å and 4 Hf at 2.90 Å"}, "lowest_mixture_of_other_formulas": [{"formula": "HfNi2Pt", "space_group": "Cmcm", "share_of_atoms": 0.667, "formation_energy_eV_per_atom": -0.748, "structure_is_by_analogy": true}, {"formula": "Ni", "share_of_atoms": 0.333}], "energy_above_that_mixture_meV_per_atom": -20}, "structure": {"cell": {"a": 6.707}, "sites": [["Hf", "4a", 0, 0, 0], ["Ni", "16e", 0.624, 0.624, 0.624], ["Pt", "4c", 0.25, 0.25, 0.25]], "relaxed_in": "r²SCAN", "before_relaxation": {"source": "a calculated one from the Open Quantum Materials Database", "space_group": "F-43m", "cell": {"a": 6.747}, "sites": [["Hf", "4a", 0, 0, 0], ["Ni", "16e", 0.6243, 0.6243, 0.6243], ["Pt", "4c", 0.25, 0.25, 0.25]]}}, "notes_on_the_results": {"notes": ["The relaxed crystal is itself among the listed phases, one from OQMD.", "DFT often gives a metal weak moments that the real one lacks, so this one's may not be real."]}, "run_times": {"relaxation_and_ground_state": ["The learned potential PET-OMat, first guess at the structure, which DFT may not use (6 atoms): 7 s on 4 vCPUs (Intel Xeon).", "r²SCAN single point, 9 runs: from 4 s (6 atoms, 432 k-points, light settings) to 42 s (12 atoms, 256 k-points, spin-polarised, light settings) on 4 vCPUs, summing to 2.6 min.", "r²SCAN single point, 2 runs (12 atoms, spin-polarised): 24 s (256 k-points, light settings) and 36 s (864 k-points) on 16 vCPUs (AMD EPYC).", "r²SCAN relaxation (6 atoms, 8×8×8 k-mesh, spin-polarised, 5 steps): 26 s on 4 vCPUs (Intel Xeon).", "r²SCAN relaxation (12 atoms, 864 k-points, spin-polarised, 4 steps): 67 s on 16 vCPUs (AMD EPYC).", "r²SCAN single point, 3 runs (spin-polarised, light settings): from 2.3 min (6 atoms, 432 k-points) to 4.6 min (12 atoms, 216 k-points) on 4 vCPUs, summing to 10 min.", "r²SCAN single point with band energies (6 atoms, 12×12×12 k-mesh, bands at 108 k-points, spin-polarised): 34 s on 4 vCPUs (AMD EPYC).", "r²SCAN single point with density of states (6 atoms, 6×6×6 k-mesh, 12×12×12 k-mesh for the density of states, spin-polarised): 19 s on 4 vCPUs (AMD EPYC).", "r²SCAN+SOC single point with density of states (6 atoms, 6×6×6 k-mesh, 12×12×12 k-mesh for the density of states): 28 s on 16 vCPUs (AMD EPYC).", "Together these used 99 vCPU-minutes."]}}